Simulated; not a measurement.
{"formula": "Y2NbRu2", "space_group": "Immm", "property": "optical response and colour of a metal", "method": {"name": "r²SCAN", "program": "dft", "known_error": "In our tests on 21 metals, its reflectance near 633 nm missed the measured one by 4 percentage points in the median, but by 19 to 28 in copper, TiN and AuAl₂, and in an earlier test by 38 in VN."}, "notes": ["The spectrum is that of independent particles, without local fields or spin–orbit coupling. The free electrons' damping isn't calculated, but taken as 0.1 eV. The transitions between bands are smeared by 0.1 eV, and their lifetimes, which would smooth peaks and dips, are left out.", "A reflectance is a flat surface's at normal incidence, and the colour is that of its mirror reflection in daylight. They and ε are means over polarisations. The film is free-standing and has that mean ε, and the sunlight is AM1.5G. The sphere is far smaller than the wavelength, and a value for a range is a mean over photon energy.", "The lowest plasmon is taken as the first energy at which ε₁ rises through zero with an ε₂ under 2, or under 5 if that zero is sharp. The strongest peak of energy loss can lie far higher. Over 8 eV ε₁ often grazes zero, so the plasmon can be many eV wide, and another zero could have counted. Its energy hasn't been tested against measurement."], "structure": {"cell": {"a": 3.926, "b": 5.806, "c": 9.243}, "sites": [["Y", "4i", 0, 0, 0.295], ["Nb", "2b", 0, 0.5, 0.5], ["Ru", "4g", 0, 0.2732, 0]], "relaxed_in": "r²SCAN", "starting_structure": "a calculated one from the Alexandria database"}, "values": {"unscreened_plasma_energy_of_free_electrons_eV": 4.47, "least_unscreened_plasma_energy_over_polarisations_eV": 2.95, "polarisation_of_plasmon_and_onset": "along b", "lowest_plasmon_eV": 13.97, "interband_onset_eV": null, "reflectance_percent": {"450 nm": 57, "550 nm": 55, "633 nm": 58, "650 nm": 58}, "permittivity_at_633_nm": {"ε1": -2.1, "ε2": 22}, "interband_ε2": {"0.5 eV": 53, "0.75 eV": 46, "1 eV": 37, "1.25 eV": 38, "1.5 eV": 32, "2 eV": 22, "3 eV": 18, "5 eV": 7.8}, "plasmonic_quality_−ε1/ε2_at_633_nm": 0.09, "colour_CIELAB": {"L*": 80, "a*": 2, "b*": 0, "C*": 2}, "sunlight_absorbed_by_an_opaque_piece_percent": 39, "daylight_through_a_10_nm_film_percent": 21, "width_of_hyperbolic_range_eV": 0.0, "absorption_of_a_small_sphere_in_water_um2_per_um3": {"400 to 700 nm": 13, "700 to 1350 nm": 4.2}, "mean_interband_ε2_from_800_to_2500_nm": 41}, "ground_state": {"method": "r²SCAN", "program": "dft", "energy_above_hull_meV_per_atom": 11, "magnetic_order": "none"}, "notes_on_the_results": {"notes": ["The free electrons' plasma energy is 4.47 eV (5.0 along a, 5.1 along b and 3.0 along c). The plasmon is given for light polarised along b, where the crystal conducts best. That polarisation's ε₁ first rises through zero at 1.05 eV, but with an ε₂ of 48 that is too damped to count as a plasmon. The lowest zero that is sharp, or has little loss, is the plasmon at 13.97 eV.", "For light polarised along b, the ε₂ of the transitions between bands is already over 1 at 0.3 eV, the lowest energy that is looked at, so no onset is given. A clear window, in which it stays under 1 just above the plasmon, is looked for only where the plasmon lies under 5 eV.", "At 633 nm, by axis, ε is −1.8 + 23i along a, −10 + 24i along b and 5.7 + 20i along c. Depending on the polarisation, it reflects 58% along a, 66% along b and 50% along c, a contrast of 16 points.", "The absorption of a small sphere of it in water has no strong, clear peak between 0.5 and 5 eV, but rises to 65 μm² per μm³ by 5 eV. The sphere's plasmon needs ε₁ near −3.5 and a small ε₂.", "From 0.58 eV to 2.53 eV, ε₁ is negative for one polarisation and positive for another. But to count as hyperbolic it has to be larger in size than ε₂ in both, and no such range is 0.05 eV wide. Within that stretch it comes nearest at 0.81 eV, where ε is −36 + 51i along a, −18 + 53i along b and 11 + 33i along c."]}, "run_times": {"this_property": ["r²SCAN single point with independent-particle optics (5 atoms, 576 k-points, 288-point k-mesh for the optics, 91 bands, k·p interpolation between the k-points): 58 s on 4 vCPUs (AMD EPYC)."]}}